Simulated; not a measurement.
{"formula": "Mg2Rh5ZnB2", "space_group": "P4/mbm", "property": "vacancy", "of": {"defect": "Zn vacancy", "charge": 0}, "method": {"name": "r²SCAN supercell, relaxed in a fixed cell", "program": "dft", "known_error": "In 25 pure metals the vacancy's energy was 0.3 eV from the measured one on average and up to 1.1 eV off; no alloy or metallic compound was checked, and of magnetic compounds only two oxides, whose O vacancies were 0.3 and 0.9 eV too high."}, "notes": ["It is in a supercell of 80 atoms that repeats every 11.0 Å.", "In the compound the chemical potential of Zn is at most its element's, and wherever it is lower, the vacancy costs less by as much."], "values": {"formation_energy_with_its_atom_put_in_its_element_eV": 2.53, "the_same_with_no_atom_moved_eV": 2.67, "element_as": "hcp Zn (space group P6_3/mmc)", "change_of_net_moment_muB": 0.0}, "structure": {"cell": {"a": 9.329, "c": 2.907}, "sites": [["Mg", "4g", 0.1761, 0.6761, 0], ["Rh", "2c", 0, 0.5, 0.5], ["Rh", "8j", 0.071, 0.2162, 0.5], ["Zn", "2a", 0, 0, 0], ["B", "4g", 0.3727, 0.8727, 0]], "relaxed_in": "r²SCAN", "starting_structure": "a calculated one from the Materials Cloud three-dimensional crystals database, as copied in the data set Massive Atomic Diversity"}, "ground_state": {"method": "r²SCAN", "program": "dft", "energy_above_hull_meV_per_atom": 0, "magnetic_order": "none"}, "notes_on_the_results": {"notes": ["Relaxing moves the nearest atoms: 8 Rh by 0.05 Å inwards; 2 Zn by under 0.01 Å.", "A learned potential (PET-OMat) gave DFT its first guess, and found no other low minimum by pushing the atoms around this vacancy."]}, "run_times": {"this_property": ["The learned potential PET-OMat, relaxations of a supercell with a vacancy (79 atoms, 1 defect position): 36 s on 16 vCPUs (AMD EPYC).", "r²SCAN relaxation in a fixed cell, 2 runs (3×3×3 k-mesh): 19 s (80 atoms, 4 steps) and 25 s (79 atoms, 3 steps) on 16 vCPUs.", "r²SCAN single point, 5 runs: from 22 s (79 atoms, 3×3×3 k-mesh) to 69 s (79 atoms, 3×3×3 k-mesh, spin-polarised) on 16 vCPUs, summing to 3.6 min.", "r²SCAN single point (20 atoms, 108 k-points): 21 s on 4 vCPUs (Intel Xeon).", "Together these used 80 vCPU-minutes.", "Its runs, timed or not, include those on the perfect crystal, but not any shared ones behind its element's energy."]}}